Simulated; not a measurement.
{"formula": "Sr2CmOsO6", "space_group": "P2_1/c", "property": "band gap", "method": {"name": "HSE06, without phonons or spin–orbit coupling", "program": "dft", "known_error": "We have no test on such magnets, and in our tests on four magnetic dioxides of actinides HSE06 missed the measured gap by 0.3 eV on average."}, "notes": ["The least direct gap is taken within one spin.", "Spin–orbit coupling, which is left out, may change this gap.", "Coordinates of k are in the reciprocal axes of the conventional cell.", "The remaining notes are on the crystal's structure and ground state.", "Nearly all the compounds of Cm from which the hull is built are copies of like elements' compounds, so a missing competing phase is likelier than usual.", "The magnetic orders were compared without spin–orbit coupling, which is strong on Os, and can change which is lowest.", "r²SCAN can choose the wrong magnetic order, or give one to a crystal that really has none."], "structure": {"cell": {"a": 5.826, "b": 5.917, "c": 10.085, "beta": 124.8}, "sites": [["Sr", "4e", 0.2612, 0.0415, 0.7507], ["Cm", "2a", 0, 0, 0], ["Os", "2d", 0.5, 0, 0.5], ["O", "4e", 0.1867, 0.0247, 0.2704], ["O", "4e", 0.2728, 0.692, 0.0431], ["O", "4e", 0.3583, 0.2285, 0.0459]], "relaxed_in": "r²SCAN", "starting_structure": "a guess, made by putting other elements into another crystal's structure, with its cell estimated from like compounds, by learned potentials and a fit to DFT's volumes"}, "values": {"band_gap_eV": 1.94, "gap_type": "between opposite spins", "valence_top_at": "zone-boundary point k = (0.5, 0.5, −0.5)", "conduction_bottom_at": "Γ", "least_direct_gap_eV": 2.47, "least_direct_gap_at": "Γ", "band_gap_with_spin_orbit_eV": null}, "ground_state": {"method": "r²SCAN", "program": "dft", "energy_above_hull_meV_per_atom": 0, "band_gap_eV": 0.76, "band_gap_with_spin_orbit_eV": 0.67, "magnetic_order": "ferrimagnetic"}, "notes_on_the_results": {"notes": ["The valence top is in the minority spin, and the conduction bottom in the other.", "HSE06 with spin–orbit coupling isn't set up here for magnets. The change that the coupling makes in r²SCAN would leave a gap of 1.85 eV, but what it does to this partly filled shell there needn't hold in HSE06."]}, "run_times": {"this_property": ["HSE06 single point with band energies (20 atoms, 24 k-points, bands at 6 k-points, spin-polarised): 4.8 min on 16 vCPUs (Intel Xeon)."]}}